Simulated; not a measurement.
{"material": "amorphous Sn₇₃Zn₂₇ oxide", "nominal_atomic_percent": {"O": 63.37, "Sn": 26.74, "Zn": 9.89}, "how_its_cells_were_made": "The learned potential PET-MAD-S 1.6 cooled 6 melts of about 101 atoms (starting temperature 3300 to 3800 K) at 73 to 85 K/ps, with its pressure corrected to DFT's, to 45% of their starting temperature, and then to 300 K in a few ps. VASP, in r²SCAN+rVV10 without spin, then relaxed each glass's atoms and volume at 0 K. Springs kept the hot anions from pairing. So fast a quench leaves more disorder than a real glass has, and the composition may really crystallise or unmix.", "cell": "Number 2 of 6. One cell's values scatter about the glass's.", "atoms_in_the_cell": {"O": 64, "Sn": 27, "Zn": 10}, "structure": {"method": "A learned potential's quench, last relaxed in r²SCAN+rVV10 by our DFT code.", "cubic_cell_side_angstrom": 10.912, "positions_angstrom": {"O": [[7.52, 7.92, 1.32], [2.42, 3.16, 0.71], [9.99, 3.08, 8.31], [4.54, 7.98, 0.88], [8.92, 5.61, 9.41], [4.86, 2.55, 0.23], [4.02, 0.93, 8.84], [0.56, 4.8, 2.59], [0.79, 10.58, 4.78], [6.26, 6.19, 10.16], [5.45, 4.69, 5.32], [4.96, 2.76, 3.22], [0.25, 4.96, 10.45], [5.99, 6.57, 3.36], [3.18, 8.66, 3.78], [1.32, 0.25, 10.37], [3.9, 4.13, 9.07], [5.9, 9.04, 5.19], [2.53, 4.74, 6.52], [5.21, 4.88, 1.11], [10.23, 1.61, 5.62], [2.56, 5.96, 0.52], [9.45, 9.74, 0.36], [4.12, 2.38, 6.35], [9.44, 6.32, 3.72], [9.75, 6.74, 1.02], [8.54, 9.67, 3.06], [7.81, 4.3, 4.09], [3.93, 6.95, 5.95], [0.33, 8.31, 2.59], [8.18, 7.57, 5.29], [2.35, 9.05, 1.06], [2.12, 8.69, 6.44], [9.67, 10.87, 8.36], [4.24, 10.82, 0.29], [7.51, 2.61, 6.39], [2.13, 2.53, 4.23], [8.47, 5.34, 6.63], [9.98, 2.44, 3.12], [7.76, 1.01, 1.69], [6.14, 4.51, 8.08], [8.28, 10.41, 5.98], [3.94, 8.71, 9.02], [0.27, 0.36, 2.1], [1.05, 0.57, 7.44], [1.11, 6.63, 4.97], [3.06, 5.12, 3.26], [0.13, 6.49, 7.5], [6.9, 10.14, 10.3], [7.32, 3.12, 10.16], [0.76, 7.93, 10.48], [1.8, 2.59, 9.2], [6.04, 1.03, 4.78], [10.49, 4.43, 5.2], [6.28, 6.99, 6.94], [8.3, 8.09, 8.32], [6.13, 10.25, 7.66], [3.22, 0.48, 2.87], [8.69, 4.13, 1.29], [5.86, 9.95, 2.48], [10.06, 2.06, 10.66], [2.46, 6.37, 8.89], [10.45, 8.64, 5.71], [3.57, 10.87, 5.76]], "Sn": [[3.95, 9.73, 2.07], [0.57, 1.39, 3.85], [4.01, 8.96, 5.68], [9.34, 3.3, 6.42], [1.21, 8.64, 4.46], [2.09, 6.68, 6.9], [0.52, 9.78, 0.79], [7.36, 6.18, 8.38], [10.34, 10.62, 6.4], [2.91, 7.76, 10.41], [4.42, 4.22, 6.99], [4.01, 1.44, 4.46], [0.68, 6.22, 1.24], [5.11, 10.25, 9.4], [9.25, 3.85, 10.29], [0.12, 1.38, 9.02], [7.49, 10.0, 1.3], [9.55, 4.37, 3.05], [3.8, 3.78, 2.03], [5.65, 4.2, 10.06], [5.98, 6.71, 1.3], [10.02, 6.56, 5.75], [7.02, 5.93, 5.08], [3.06, 1.46, 10.55], [2.1, 4.49, 9.87], [7.27, 8.79, 6.67], [9.19, 7.87, 2.55]], "Zn": [[9.63, 1.44, 1.49], [6.85, 0.87, 6.64], [2.89, 1.04, 7.25], [4.26, 6.14, 4.23], [10.5, 6.76, 9.34], [6.97, 10.35, 4.13], [8.67, 9.64, 9.45], [6.6, 2.05, 0.76], [1.59, 4.53, 4.5], [6.58, 2.91, 4.56]]}}, "density": {"method": "The volume that VASP's r²SCAN+rVV10 gave after the learned potential's quench.", "known_error": "It was 4% from the measured density (root mean square) in 45 oxide glasses and dense films.", "g_per_cm3": 6.24}, "thermal_conductivity": {"method": "Calculated by the harmonic theory of Allen and Feldman, in r²SCAN+rVV10 without spin, by our plane-wave PAW DFT code. That relaxed the cell's atoms again at its volume, to 0.003 eV/Å, and found its force constants by perturbation theory, at 500 eV and Γ. They were interpolated to 4×4×4 wavevectors, with the long-ranged forces of the Born charges. A mode's diffusivity sums its couplings to the others by the heat flux, and we gave that sum's delta function a Gaussian's standard deviation of 1 meV, which is four spacings of the lower half of the modes. The modes have Bose–Einstein statistics, and the structure is frozen at every temperature. Anharmonicity, the long free paths of sound waves, any electrons' heat and a film's interfaces are left out.", "known_error": "It usually reads low, and it failed its check on films. For about 55 bulk oxide glasses at room temperature, it gave a median 0.8 of the measured value, and 0.65 to 1.1 for eight in ten. About a quarter of those were measured as diffusivities, which we multiplied by our own heat capacities. For 19 oxide and nitride films the median was 0.8 too, but that range was 0.5 to 1.6, and it predicted the changes between one laboratory's films no better than assuming none. In–Zn and In–Ga–Zn oxides read 0.45 to 0.75, and no oxide of Hf or Zr could be checked. Other temperatures are nearly unchecked, and the cold values can be much lower still, as Si₃N₄'s was at 100 K.", "at_300_k_w_per_m_k": 0.767, "along_x_y_and_z_at_300_k_w_per_m_k": [0.744, 0.804, 0.753], "by_temperature_w_per_m_k": {"100 K": 0.428, "150 K": 0.564, "200 K": 0.657, "250 K": 0.722, "300 K": 0.767, "400 K": 0.823, "500 K": 0.853, "600 K": 0.871}}, "dielectric_response": {"method": "Perturbation theory in r²SCAN+rVV10 by our DFT code, on a shifted 2×2×2 mesh, with the ions' part from the harmonic modes at Γ. One soft mode can dominate that part in a cell.", "known_error": "These weren't themselves checked against measurements. In 356 oxide cells both constants were a median 2% above those of a method in VASP, whose static constant erred by about 25% against measured oxides. That one was 1.6 to 1.8 times too high for five of nine films with much La or Zr, and only 0.4 to 0.6 of the four highest measured constants, those of Nb₂O₅, SrTa₂O₆, LaLuO₃ and a bismuth borate.", "electronic_dielectric_constant": 4.2, "static_dielectric_constant": 16.1, "mean_born_charges_e": {"O": -2.05, "Sn": 4.03, "Zn": 2.22}}, "run_times": ["r²SCAN+rVV10 relaxation, perturbation theory with a field and Allen–Feldman sums in our DFT code (101 atoms): 696 s on 16 vCPUs (AMD EPYC)."]}